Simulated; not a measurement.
{"formula": "Ca2Zr3O8", "space_group": "C2/m", "property": "point defect", "of": {"defect": "Cl on O's site", "site": ["O", "4i", 0.3968, 0, 0.5687]}, "method": {"name": "HSE06 supercell at one k-point, with the atoms held where r²SCAN left them after a search in PBEsol, and corrected for its size", "program": "VASP 6.6.1, with our DFT code for the band gap and the permittivities, and pydefect 0.10.1 for the correction"}, "notes": ["Only the nearest neighbours are listed, so longer bonds may be left out.", "The remaining notes are on the crystal's structure and ground state.", "The gap in r²SCAN is typically 20 to 30% too narrow, by our tests."], "caution": "Some of these results are doubtful; see the notes after them.", "values": {"host_band_gap_eV": 5.39, "stable_charges": [1, 0], "further_charges_may_be_stable": true, "transition_levels": [{"charges": "+1/0", "above_valence_band_eV": null, "below_conduction_band_eV": null}]}, "structure": {"cell": {"a": 11.301, "b": 6.514, "c": 5.422, "beta": 111.2}, "sites": [["Ca", "4i", 0.2799, 0, 0.849], ["Zr", "2a", 0, 0, 0], ["Zr", "4h", 0, 0.2639, 0.5], ["O", "4i", 0.1017, 0, 0.4138], ["O", "4i", 0.3968, 0, 0.5687], ["O", "8j", 0.1109, 0.2185, 0.8974]], "relaxed_in": "r²SCAN", "starting_structure": "a calculated one from the Open Quantum Materials Database"}, "ground_state": {"method": "r²SCAN", "program": "our DFT code", "energy_above_hull_meV_per_atom": 59, "magnetic_order": "none"}, "notes_on_the_results": {"notes": ["Charges from +1 to −1 were calculated, in a supercell of 65 atoms whose images lie 9.7 Å apart. There, at one mean-value k-point, away from Γ, VASP relaxed 13 defect structures with PBEsol, and then, with r²SCAN, the best at each charge that the defect held. A relaxation stops, often at its first step in the second functional, once it is predicted to gain under 4 meV more in the first or 8 meV in the second, and that gain is counted. One that runs out of steps may have up to 50 meV left. The size correction (after Kumagai and Oba) uses a static permittivity of 10.7 to 19.2 by axis. Of three sites it is on the one that is lowest at a charge of +1, by 0.32 and 0.41 eV in PBEsol. Its other charges were started only there, and on another site its levels may differ.", "VASP then ran HSE06 on four of the defect's structures and on the perfect cell, with the atoms held. Those are the states that were stable in r²SCAN or might become so, and the hybrid hasn't tested any other charge. The valence-band top is the perfect cell's highest level, moved by r²SCAN's step from its k-point to the true top, and the gap of 5.4 eV is HSE06's by our DFT code.", "As the Fermi level rises through the gap, the defect's charge goes from +1 to 0. (+1/0) isn't settled: at a charge of 0, the study in r²SCAN, with self-interaction taken out, traps its electron, and the hybrid binds it less than that study does, and by under 0.6 eV if at all, on a structure from that study. Whatever that state's energy, the charges +1 and −1 cross 5.30 eV above the valence-band top and 0.09 eV below the conduction-band bottom, so the donor level is at least that deep. It isn't known whether the defect can turn negative.", "Counting from the valence-band top, the study from r²SCAN's energies, in the same gap, has (+1/0) at 4.65 eV. That study's energy at a charge of 0 isn't plain r²SCAN's, whose self-interaction tends to spread a carrier. The trapped electron's energy is taken from its orbital, as calculated in the same structure without that carrier.", "At a charge of +1, it has 2 Zr at 2.58 Å, 1 Ca at 2.69 Å and 4 O at 2.72 to 3.11 Å, where O had 2 Zr at 2.04 Å, 1 Ca at 2.35 Å and 3 O at 2.69 to 3.10 Å, and lies 0.5 Å off the site.", "With self-interaction taken out, the study in r²SCAN traps an electron 0.74 eV from the conduction-band bottom, at a charge of 0. Methods can differ by half an eV or more on such a carrier, even on one structure.", "At a charge of −1 the extra electrons spread widely from each of the search's usual starting structures that settled in PBEsol, whose conduction band lies too low. So four distorted starting structures were relaxed again at a k-point where that band lies 0.23 eV higher. The lowest structure that kept those electrons localised was relaxed in r²SCAN at the usual k-point, and kept them there too.", "These further numbers aren't settled. A state at a charge of 0 isn't counted, since a carrier is bound less than in r²SCAN with its self-interaction taken out. If it is counted, then by HSE06's own states, at +1, 0 and −1, (+1/0) lies 0.28 eV below the conduction-band bottom.", "No starting structure put a second electron into the first one's distortion, so a state with two may lie lower than any here, which would deepen its level or add one.", "HSE06 often makes so wide a gap too narrow, by a few tenths of an eV or, in the widest, by over 2 eV, so levels may lie further from one edge or both than is given, and one just inside the true gap may be missed.", "The remaining notes are on the crystal's structure and ground state.", "Learned potentials relaxed some other structures of this formula and put them higher, and DFT didn't calculate them, so one may still be lower."], "on_the_method": {"known_error": "Twenty donors' levels were 0.13 eV from measured ones on average, but the eight deeper than 0.1 eV were 0.3 off and the worst 1.2."}}, "run_times": {"this_property": ["Our DFT code, r²SCAN single point (13 atoms, 60 k-points): 6 s on 4 vCPUs (Intel Xeon Platinum 8488C).", "Our DFT code, HSE06 single point with band energies (13 atoms, 30 k-points, bands at 6 k-points): 40 s on 16 vCPUs (AMD EPYC).", "Our DFT code, r²SCAN single point with band energies (13 atoms, 135 k-points, bands at 4 k-points): 13 s on 4 vCPUs (Intel Xeon 6975P-C).", "Our DFT code, r²SCAN DFPT Γ-point phonons, permittivity and Born charges with their ground state (13 atoms, 60 k-points, further k-points of its own for the field's response): 16 s on 16 vCPUs (AMD EPYC).", "pydefect, finite-size charge corrections, 18 runs: 2 to 4 s each on 4 vCPUs (AMD EPYC), summing to 43 s.", "Its runs, timed or not, include those on the perfect crystal, and the semilocal search for the defect's structures."]}}